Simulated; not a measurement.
{"material": "amorphous SiO₂/largely crystalline HfO₂ with an oxide layer of 50% Ra and 50% Yb", "family": "dipole layers between amorphous silica and largely crystalline hafnia", "design": {"dopant": "Yb", "codopant": "Ra", "share": 50}, "added_cations_1e14_per_cm2": {"Ra": 3.63, "Yb": 3.63}, "method": "Learned potentials made this structure. NEP89 quenched the two films, and PET-MAD relaxed them, and then, with every mass set to 25 u, melted the middle of the stack at 5000 K, held it at 3200 K for 4.5 ps, cooled it to 1400 K in 9 ps and then to 100 K, and relaxed it. r²SCAN in VASP at 420 eV (PAW, Γ point, dipole correction) then relaxed it for up to 12 steps, towards 0.12 eV/Å. Atoms tagged 0 stayed where the potentials put them, and those tagged 2 moved as one body. A threshold shift is the vacuum step of a blank, which is the same stack with a layer of HfO₂, less this stack's. The learned potential is poor for open 4f shells, so it melted Lu in place of Yb, and only the DFT relaxation tells the two apart. There Yb is trivalent, with its 4f electrons held in the core, so their levels are left out of the gap. Our DFT code has no PAW file of Eu, Gd or Yb with 4f in the core, so VASP calculated these cells. The undoped ones are our DFT code's.", "check_against_measurements": "This method missed its check: for six elements, differences between mean shifts were 0.32 V off, where 0.25 was allowed and predicting no change gives 0.44. That supports a large change's direction, and not its size. The other quantities are unchecked. No measured shift was compared for Ra. No measured shift was compared for Yb.", "limits": "There is no silicon channel, gate metal or fixed charge, and the layer was put at the interface by hand. The potentials have no explicit long-range electrostatics. PET-MAD's energies favour large dipoles more than r²SCAN's do, so it probably exaggerates differences between layers. The slab's free faces can set its gap. The melt's height is fixed by an assumed volume for each oxide, which the added thickness mostly repeats.", "note": "This is one small glass. Its step scatters from glass to glass by 0.6 to 1.2 V, depending on the layer, so only the mean of many is a prediction. A state's shares are of its weight inside VASP's PAW spheres, and another division would give other shares.", "zero_of_the_shifts": "The blank only adds HfO₂ to HfO₂, which should shift nothing, yet its vacuum step lies 0.26 ± 0.05 V from that of the stack with no layer, for an unknown cause. So the zero of these shifts is unsure by about that much, and those from the blank were mostly more negative than the measured ones.", "threshold_shift_of_all_cells_V": {"mean": -0.791, "standard_error": 0.085, "cells": 128, "mean_from_the_stack_with_no_layer": -0.526}, "r2SCAN": {"vacuum_step_hafnia_less_silica_eV": -0.279, "slab_gap_eV": 3.929, "highest_filled_state_shares": {"O": 0.84, "Si": 0.0, "Hf": 0.05, "Yb": 0.05, "Ra": 0.06}, "lowest_empty_state_shares": {"O": 0.18, "Si": 0.0, "Hf": 0.8, "Yb": 0.01, "Ra": 0.01}, "threshold_shift_V": -1.314, "largest_force_left_eV_per_angstrom": 0.164, "dopants": {"Ra": {"effective_coordination_number": 5.79, "oxygen_bond_angstrom": 2.79, "share_of_its_oxygens_on_Si": 0.13, "share_of_its_oxygens_on_Hf": 0.83}, "Yb": {"effective_coordination_number": 4.85, "oxygen_bond_angstrom": 2.171, "share_of_its_oxygens_on_Si": 0.4, "share_of_its_oxygens_on_Hf": 0.53}}, "Si_O_Si_bridges": 44, "oxygens_on_one_Si": 8, "O_O_bonds": 0}, "structure_from_the_learned_potentials": {"cell_angstrom": [10.5, 10.5, 30.0], "elements": "O O O Si O O Si O O Si Si Si O O Si Si O Si O Si O Si Si Si O O Si O Si O O O Si Si O O Si O O Si O O Si O O O O O O O O O O Si O Si Si O O Si O O O O O O O O Si O O O O O O O Hf Hf Hf Hf Hf Hf O Hf O Hf O O O O Hf O Hf O O O Hf O O Hf O O O O O O Hf Hf O O O O Hf Hf O O O O O O O O O O Hf O O O O O Hf Hf Hf Hf O Hf O Hf O O O O O Hf Yb Yb Yb O Ra O Ra O O Ra O O O O O O Yb Ra", "tags": "100100001000001110111101111100100010100001000010111100110001100001110101211222212111111212221122221122111111212121212111212221212211222212121221111111111111111111", "positions_angstrom": [[1.617, 10.372, 13.177], [1.394, 6.51, 7.692], [8.62, 4.161, 5.434], [0.764, 6.524, 11.325], [8.257, 10.079, 8.974], [5.277, 7.773, 5.906], [3.845, 8.242, 6.474], [9.301, 0.424, 6.872], [4.738, 8.39, 10.337], [4.896, 7.31, 9.184], [1.675, 0.043, 9.06], [8.517, 4.153, 8.562], [9.757, 8.275, 7.606], [2.667, 0.768, 8.023], [7.432, 0.726, 9.948], [7.47, 2.254, 12.464], [5.853, 2.296, 12.31], [6.628, 7.547, 6.76], [4.564, 5.953, 10.044], [2.732, 0.256, 12.077], [4.162, 2.208, 10.256], [5.372, 9.377, 11.392], [4.367, 3.67, 6.477], [4.032, 6.272, 14.398], [8.228, 1.221, 11.339], [8.118, 3.747, 12.351], [7.488, 7.721, 13.049], [7.741, 6.386, 12.143], [2.022, 5.938, 6.309], [6.277, 7.185, 8.327], [9.217, 10.112, 15.651], [3.202, 4.806, 6.342], [3.911, 0.792, 7.012], [8.727, 9.536, 7.523], [6.703, 2.172, 9.52], [3.847, 7.892, 8.078], [8.572, 5.107, 11.568], [3.892, 2.138, 6.054], [4.679, 3.568, 8.066], [0.535, 7.675, 8.412], [0.061, 2.708, 6.603], [7.801, 1.548, 13.864], [7.195, 4.681, 6.104], [7.486, 8.92, 6.692], [1.434, 8.998, 8.656], [0.747, 5.16, 5.592], [8.856, 8.586, 13.399], [3.81, 9.864, 6.231], [0.17, 7.127, 9.914], [6.128, 10.477, 10.523], [6.934, 7.488, 14.544], [3.208, 1.77, 12.618], [7.202, 4.192, 7.642], [10.064, 4.243, 6.254], [6.458, 8.687, 12.309], [3.707, 5.639, 11.411], [5.148, 2.332, 8.995], [7.341, 6.294, 6.043], [0.371, 0.977, 8.858], [4.369, 2.622, 11.802], [2.165, 0.169, 10.591], [2.702, 7.331, 5.72], [9.688, 4.899, 7.705], [8.979, 2.593, 8.679], [5.714, 4.137, 5.626], [2.154, 5.717, 11.0], [4.054, 4.161, 11.947], [8.292, 4.864, 9.988], [9.943, 1.676, 7.727], [4.101, 6.478, 12.761], [5.21, 1.019, 8.008], [4.114, 9.922, 12.263], [10.076, 0.86, 24.566], [10.091, 4.359, 18.318], [10.012, 9.834, 20.971], [1.326, 3.253, 22.55], [3.079, 4.67, 23.031], [1.326, 2.007, 24.138], [8.332, 7.252, 24.141], [10.237, 2.392, 18.623], [6.578, 4.671, 23.03], [8.2, 1.088, 20.441], [3.709, 7.76, 14.956], [8.434, 4.648, 19.658], [10.103, 5.07, 20.797], [1.14, 8.904, 20.282], [6.587, 4.654, 20.789], [8.338, 8.502, 22.558], [10.087, 1.957, 20.677], [1.328, 5.781, 22.751], [10.079, 9.916, 23.044], [1.33, 8.502, 22.558], [1.582, 1.535, 20.876], [3.159, 4.614, 20.856], [10.082, 8.548, 24.52], [3.078, 8.55, 24.514], [8.327, 2.005, 24.136], [3.076, 3.303, 24.506], [7.398, 8.265, 16.955], [8.901, 8.046, 15.427], [10.077, 3.301, 24.511], [4.827, 0.532, 22.747], [4.277, 0.567, 18.205], [0.216, 2.039, 14.267], [0.548, 8.58, 18.452], [1.887, 7.069, 20.116], [4.902, 3.513, 20.376], [2.902, 1.973, 18.101], [4.829, 5.785, 22.743], [1.081, 7.538, 12.504], [6.575, 3.302, 24.502], [3.54, 1.891, 20.407], [3.076, 9.918, 23.04], [3.812, 4.726, 16.8], [3.082, 6.108, 24.559], [6.79, 10.107, 20.928], [8.33, 0.528, 22.752], [8.945, 0.544, 18.58], [6.133, 1.815, 20.197], [7.582, 5.741, 18.299], [3.077, 0.862, 24.562], [2.226, 5.312, 17.828], [1.325, 0.53, 22.753], [4.825, 3.258, 22.547], [6.577, 9.919, 23.039], [8.206, 2.789, 19.147], [6.579, 6.108, 24.558], [5.258, 5.483, 15.193], [8.333, 3.253, 22.55], [8.33, 5.781, 22.747], [6.726, 6.414, 16.528], [4.823, 0.134, 20.2], [4.826, 2.008, 24.132], [4.83, 7.254, 24.137], [10.078, 6.106, 24.563], [10.079, 4.668, 23.035], [5.086, 8.907, 19.322], [1.329, 7.253, 24.142], [2.835, 10.028, 20.934], [6.58, 8.55, 24.511], [4.348, 3.48, 18.418], [4.828, 8.507, 22.555], [6.575, 0.862, 24.56], [1.47, 5.188, 19.767], [0.252, 10.178, 17.209], [9.559, 0.432, 13.694], [2.051, 1.466, 14.887], [0.889, 1.904, 17.018], [3.263, 8.159, 17.678], [3.294, 2.712, 16.223], [7.036, 7.641, 20.123], [4.985, 6.139, 17.621], [1.943, 10.103, 15.874], [6.776, 0.421, 16.824], [1.56, 3.046, 19.414], [2.805, 5.337, 14.991], [10.151, 5.392, 11.819], [8.577, 6.041, 15.792], [0.335, 7.729, 15.557], [1.381, 0.539, 19.11], [1.809, 8.448, 14.26], [0.174, 4.672, 15.521]]}, "structure_after_r2SCAN": {"cell_angstrom": [10.5, 10.5, 30.0], "elements": "O O O Si O O Si O O Si Si Si O O Si Si O Si O Si O Si Si Si O O Si O Si O O O Si Si O O Si O O Si O O Si O O O O O O O O O O Si O Si Si O O Si O O O O O O O O Si O O O O O O O Hf Hf Hf Hf Hf Hf O Hf O Hf O O O O Hf O Hf O O O Hf O O Hf O O O O O O Hf Hf O O O O Hf Hf O O O O O O O O O O Hf O O O O O Hf Hf Hf Hf O Hf O Hf O O O O O Hf Yb Yb Yb O Ra O Ra O O Ra O O O O O O Yb Ra", "tags": "100100001000001110111101111100100010100001000010111100110001100001110101211222212111111212221122221122111111212121212111212221212211222212121221111111111111111111", "positions_angstrom": [[1.641, 10.314, 13.091], [1.394, 6.51, 7.692], [8.62, 4.161, 5.434], [0.808, 6.502, 11.307], [8.257, 10.079, 8.974], [5.277, 7.773, 5.906], [3.845, 8.242, 6.474], [9.301, 0.424, 6.872], [4.757, 8.363, 10.347], [4.896, 7.31, 9.184], [1.675, 0.043, 9.06], [8.517, 4.153, 8.562], [9.757, 8.275, 7.606], [2.667, 0.768, 8.023], [7.426, 0.733, 9.935], [7.529, 2.227, 12.475], [5.899, 2.256, 12.336], [6.628, 7.547, 6.76], [4.544, 5.914, 9.939], [2.764, 0.244, 12.041], [4.188, 2.188, 10.263], [5.403, 9.373, 11.375], [4.367, 3.67, 6.477], [4.369, 6.21, 14.225], [8.245, 1.214, 11.297], [8.128, 3.73, 12.313], [7.58, 7.74, 12.947], [7.711, 6.379, 12.051], [2.022, 5.938, 6.309], [6.277, 7.185, 8.327], [9.571, 10.019, 15.412], [3.202, 4.806, 6.342], [3.911, 0.792, 7.012], [8.727, 9.536, 7.523], [6.707, 2.184, 9.497], [3.847, 7.892, 8.078], [8.587, 5.102, 11.564], [3.892, 2.138, 6.054], [4.679, 3.568, 8.066], [0.535, 7.675, 8.412], [0.061, 2.708, 6.603], [7.922, 1.486, 13.831], [7.195, 4.681, 6.104], [7.486, 8.92, 6.692], [1.434, 8.998, 8.656], [0.747, 5.16, 5.592], [9.008, 8.529, 13.161], [3.81, 9.864, 6.231], [0.191, 7.11, 9.899], [6.099, 10.488, 10.471], [7.109, 7.546, 14.466], [3.259, 1.74, 12.592], [7.202, 4.192, 7.642], [10.064, 4.243, 6.254], [6.533, 8.741, 12.266], [3.74, 5.598, 11.334], [5.148, 2.332, 8.995], [7.341, 6.294, 6.043], [0.371, 0.977, 8.858], [4.426, 2.602, 11.809], [2.209, 0.18, 10.556], [2.702, 7.331, 5.72], [9.688, 4.899, 7.705], [8.979, 2.593, 8.679], [5.714, 4.137, 5.626], [2.17, 5.641, 10.972], [4.11, 4.139, 11.91], [8.309, 4.855, 9.978], [9.943, 1.676, 7.727], [4.254, 6.49, 12.59], [5.21, 1.019, 8.008], [4.131, 9.89, 12.247], [10.588, 0.629, 24.237], [10.538, 4.201, 18.071], [10.614, 9.696, 20.689], [1.839, 3.023, 22.222], [3.591, 4.44, 22.703], [1.839, 1.777, 23.809], [8.844, 7.022, 23.812], [10.67, 2.232, 18.364], [7.091, 4.441, 22.702], [8.661, 0.882, 20.14], [4.077, 7.7, 14.79], [8.926, 4.498, 19.385], [10.619, 4.834, 20.533], [1.661, 8.644, 20.024], [7.05, 4.41, 20.502], [8.85, 8.271, 22.23], [10.557, 1.746, 20.386], [1.84, 5.55, 22.422], [10.591, 9.686, 22.715], [1.842, 8.272, 22.229], [2.026, 1.275, 20.55], [3.674, 4.404, 20.552], [10.594, 8.318, 24.192], [3.59, 8.32, 24.185], [8.84, 1.775, 23.807], [3.588, 3.072, 24.178], [7.929, 8.086, 16.767], [9.235, 7.953, 15.168], [10.589, 3.071, 24.183], [5.339, 0.302, 22.419], [4.726, 0.429, 17.903], [0.376, 2.048, 14.046], [0.96, 8.351, 18.254], [2.415, 6.827, 19.85], [5.377, 3.268, 20.059], [3.347, 1.787, 17.808], [5.342, 5.554, 22.414], [1.225, 7.54, 12.428], [7.088, 3.071, 24.173], [3.992, 1.686, 20.122], [3.588, 9.688, 22.712], [4.235, 4.569, 16.554], [3.595, 5.877, 24.231], [7.26, 9.904, 20.625], [8.842, 0.298, 22.423], [9.426, 0.387, 18.312], [6.606, 1.603, 19.816], [8.047, 5.556, 18.021], [3.59, 0.632, 24.234], [2.664, 5.124, 17.584], [1.838, 0.3, 22.424], [5.337, 3.028, 22.219], [7.09, 9.689, 22.711], [8.685, 2.638, 18.933], [7.092, 5.878, 24.23], [5.625, 5.386, 14.916], [8.846, 3.022, 22.221], [8.842, 5.551, 22.419], [7.149, 6.291, 16.317], [5.298, -0.05, 19.876], [5.338, 1.778, 23.803], [5.343, 7.024, 23.809], [10.591, 5.876, 24.235], [10.592, 4.438, 22.707], [5.537, 8.782, 18.964], [1.842, 7.023, 23.814], [3.344, 9.793, 20.614], [7.093, 8.32, 24.183], [4.786, 3.294, 18.122], [5.341, 8.276, 22.227], [7.088, 0.631, 24.232], [1.971, 4.965, 19.506], [0.605, 9.926, 17.002], [9.748, 0.424, 13.526], [2.185, 1.433, 14.789], [1.223, 1.734, 16.732], [3.66, 8.011, 17.429], [3.628, 2.6, 15.954], [7.147, 7.281, 20.0], [5.42, 5.964, 17.383], [2.334, 10.013, 15.678], [7.167, 0.231, 16.587], [2.016, 2.836, 19.124], [3.165, 5.265, 14.816], [10.16, 5.421, 11.817], [8.898, 5.951, 15.363], [0.669, 7.735, 15.431], [1.87, 0.349, 18.77], [2.155, 8.41, 14.144], [0.581, 4.637, 15.392]]}, "run_times": ["melt and quench of 2 cells with the learned potential PET-MAD, 64 runs (162 atoms): 2,057 to 6,083 s each on 4 vCPUs (AMD EPYC, Intel Xeon).", "r²SCAN relaxation in VASP, 128 runs (162 atoms): 1,213 to 7,098 s each on 16 vCPUs (AMD EPYC, Intel Xeon).", "HSE06 single point in VASP, 4 runs (162 atoms): 1,849 to 2,240 s each on 16 vCPUs (AMD EPYC, Intel Xeon)."]}